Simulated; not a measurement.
{"formula": "Ca2PdZn2P3", "space_group": "P6_3/mmc", "property": "electric field gradients and quadrupole couplings", "method": {"name": "r²SCAN", "program": "dft", "known_error": "In our tests on 74 crystals, 83 quadrupole couplings of various elements lay typically 10% from the measured ones, and within 25% four times in five, though small ones can be far off."}, "notes": ["The gradients are for atoms at rest. Vzz is the tensor's principal value of largest size. A coupling is the size of eQVzz/h, for the isotope's tabulated quadrupole moment Q (Stone, IAEA, INDC(NDS)-0833, 2021). A site's number counts its element's sites in the structure's order."], "caution": "Some of these results are doubtful; see the notes after them.", "structure": {"cell": {"a": 4.04, "c": 21.95}, "sites": [["Ca", "4e", 0, 0, 0.1551], ["Pd", "2c", "1/3", "2/3", 0.25], ["Zn", "4f", "1/3", "2/3", 0.5413], ["P", "2d", "1/3", "2/3", 0.75], ["P", "4f", "1/3", "2/3", 0.073]], "relaxed_in": "r²SCAN", "starting_structure": "a calculated one, made by putting other elements into a structure from the Materials Project or the Crystallography Open Database and relaxing it with the learned potential PET-OMat"}, "values": {"sites": {"Ca": {"Vzz_1e21_V_per_m2": -0.44, "asymmetry": 0.0, "isotope": "43Ca", "quadrupole_coupling_size_MHz": 0.435, "highest_NQR_line_MHz": 0.093}, "Pd": {"Vzz_1e21_V_per_m2": null}, "Zn": {"Vzz_1e21_V_per_m2": 0.93, "asymmetry": 0.0, "Vzz_axis": "along c (towards a neighbouring P)", "isotope": "67Zn", "quadrupole_coupling_size_MHz": 2.74, "highest_NQR_line_MHz": 0.822}, "P1": {"Vzz_1e21_V_per_m2": -4.27, "asymmetry": 0.0}, "P2": {"Vzz_1e21_V_per_m2": -0.93, "asymmetry": 0.0}}}, "ground_state": {"method": "r²SCAN", "program": "dft", "energy_above_hull_meV_per_atom": 12, "magnetic_order": "none"}, "notes_on_the_results": {"notes": ["In 10²¹ V/m², Vzz comes out as +4.48 (asymmetry 0.00) at Pd. That isn't given as a value, since it's what is left of large parts that cancel, on which our codes have disagreed.", "At Ca, P1 and P2, a coarser mesh of k-points may change the gradient by up to a quarter, or by 0.04 × 10²¹ V/m² where it is small."]}, "run_times": {"this_property": ["r²SCAN single point with electric field gradients (16 atoms, 768 k-points): 13 s on 16 vCPUs (AMD EPYC).", "r²SCAN single point with electric field gradients (16 atoms, 432 k-points): 23 s on 4 vCPUs (AMD EPYC).", "Together these used 5.0 vCPU-minutes."]}}